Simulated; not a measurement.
{"formula": "Rb4SrCl6", "space_group": "R-3c", "property": "refractive index and optical absorption", "method": {"name": "r²SCAN+rVV10 by independent particles, moved to HSE06's gap, without excitons, local fields, phonons or spin–orbit coupling", "program": "dft", "known_error": "In our tests on 54 crystals with direct gaps over 1.2 eV, it missed the refractive index measured below the gap by 3% on average, while Abbe numbers were about a quarter too high, and absorption near the edge was often only half the measured."}, "notes": ["The onsets rest on HSE06's gap, which is too narrow in such halides, and leave out excitons, which lower a real edge and so take back part of that error. In our tests on five, that gap lay from 1.5 eV under the measured edge of absorption to 0.3 above it.", "The remaining notes are on the crystal's structure and ground state.", "The gap of a halide in r²SCAN+rVV10 is typically 25 to 35% too narrow, by our tests."], "values": {"refractive_index_at_long_wavelengths": 1.58, "electronic_permittivity": 2.51, "refractive_index_at_589_nm": 1.6, "refractive_index_at_589_nm_by_polarisation": {"across c": 1.6, "along c": 1.61}, "birefringence_at_long_wavelengths": 0.007, "birefringence_at_589_nm": 0.007, "abbe_number": 50, "onset_of_direct_absorption_at_1_per_μm_eV": 6.43, "onset_above_band_gap_eV": 0.03, "onset_of_direct_absorption_at_10_per_μm_eV": 7.36, "direct_absorption_at_589_nm_per_μm": 0, "efficiency_of_an_ideal_solar_cell_0.5_μm_thick_by_direct_absorption_percent": 0.0}, "structure": {"cell": {"a": 12.629, "c": 15.766}, "sites": [["Rb", "6a", 0, 0, 0.25], ["Rb", "18e", 0.374, 0, 0.25], ["Sr", "6b", 0, 0, 0], ["Cl", "36f", 0.0301, 0.1964, 0.3945]], "relaxed_in": "r²SCAN+rVV10", "starting_structure": "a calculated one from the Alexandria database"}, "ground_state": {"method": "r²SCAN+rVV10", "program": "dft", "energy_above_hull_meV_per_atom": 18, "magnetic_order": "none"}, "notes_on_the_results": {"notes": ["Every transition is moved up by 0.78 eV, which makes the least direct gap 6.40 eV, as in HSE06. That is also its band gap.", "The transition across r²SCAN+rVV10's least direct gap, at Γ, is allowed: its Kane energy 2|p|²/m is 3.62 eV, as a mean over polarisations (5.4 across c and 0.00 along c). That is summed over the 2 transitions within about 0.03 eV of the lowest.", "The polarisations' onsets lie close together: their spread, from where one reaches 1 per μm to where all do, is 0.08 eV.", "Up to 13 eV, the mean ε₂, smoothed by 0.1 eV, has peaks of 3.0 at 8.4 eV, 3.3 at 9.9 eV and 3.1 at 11.2 eV."]}, "run_times": {"this_property": ["HSE06 single point with band energies (22 atoms, 3×3×3 k-mesh, bands at 4 k-points): 39 s on 32 vCPUs (AMD EPYC).", "r²SCAN+rVV10 single point with independent-particle optics (22 atoms, 32 k-points, 233 bands, k·p interpolation between the k-points): 2.7 min on 4 vCPUs (Intel Xeon).", "r²SCAN+rVV10 single point with independent-particle optics (22 atoms, 32 k-points, 1 k-point for the optics, 86 empty bands): 75 s on 4 vCPUs (Intel Xeon).", "Together these used 37 vCPU-minutes."]}}